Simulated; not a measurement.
{"formula": "K2Sc2NpS6", "space_group": "C2/m", "property": "electric field gradients and quadrupole couplings", "method": {"name": "r²SCAN+rVV10", "program": "dft", "known_error": "In our tests on 74 crystals, none a known magnet or with a U, 83 quadrupole couplings lay typically 10% from the measured ones, but small ones can be far off, and in four salts with nearly degenerate d orbitals Fe's Mössbauer splittings were mostly 1.6 to 3 times too large."}, "notes": ["The gradients are for atoms at rest. Vzz is the tensor's principal value of largest size. A coupling is the size of eQVzz/h, for the isotope's tabulated quadrupole moment Q (Stone, IAEA, INDC(NDS)-0833, 2021). A site's number counts its element's sites in the structure's order.", "Spin–orbit coupling is left out, which can move the gradients at and beside Np. In our tests it moved some heavy elements' by next to nothing, and Bi's in Bi₂Se₃ by over half.", "The gradients are those of the magnetic state, whose order, uneven filling of the orbitals or slight distortion can give a site a gradient or an asymmetry that the structure's symmetry forbids. Where it makes a site's atoms differ, the largest is given. An NQR line leaves out the hyperfine field of that order, which would split it.", "The remaining notes are on the crystal's structure and ground state.", "A partly filled 5f shell has several states in r²SCAN, and a calculation can end in one that is up to 0.1 eV per atom above the lowest, with another gap and another ranking of the magnetic orders.", "The ground state's moments on neptunium are the spins alone, without the orbital moments that spin–orbit coupling brings. The real moments on neptunium, and their order, may be quite different, or they may vanish.", "r²SCAN puts the filled 5f levels of neptunium too high and the empty ones too low, so the real gap may be much wider than r²SCAN's.", "With spin–orbit coupling a gap in r²SCAN+rVV10 is usually too narrow, so it needn't be nearer the real one than the gap without.", "r²SCAN+rVV10 can choose the wrong magnetic order, or give one to a crystal that really has none."], "caution": "Some of these results are doubtful; see the notes after them.", "structure": {"cell": {"a": 6.621, "b": 11.535, "c": 7.713, "beta": 106.64}, "sites": [["K", "4g", 0, 0.1661, 0], ["Sc", "4h", 0, 0.3333, 0.5], ["Np", "2c", 0, 0, 0.5], ["S", "4i", 0.2787, 0, 0.3065], ["S", "8j", 0.2346, 0.1716, 0.6928]], "relaxed_in": "r²SCAN+rVV10", "starting_structure": "a calculated one from the Alexandria database"}, "values": {"sites": {"K": {"Vzz_1e21_V_per_m2": -2.06, "asymmetry": 0.01, "isotope": "39K", "quadrupole_coupling_size_MHz": 3.01, "highest_NQR_line_MHz": 1.5}, "Sc": {"Vzz_1e21_V_per_m2": 0.45, "asymmetry": 0.37, "Vzz_axis": "at 49° to its shortest bond (to S)", "isotope": "45Sc", "quadrupole_coupling_size_MHz": 2.37, "highest_NQR_line_MHz": 0.501}, "Np": {"Vzz_1e21_V_per_m2": null}, "S1": {"Vzz_1e21_V_per_m2": -1.23, "asymmetry": 0.6, "isotope": "33S", "quadrupole_coupling_size_MHz": 2.07, "highest_NQR_line_MHz": 1.1}, "S2": {"Vzz_1e21_V_per_m2": -1.0, "asymmetry": 0.86, "isotope": "33S", "quadrupole_coupling_size_MHz": 1.69, "highest_NQR_line_MHz": 0.94}}}, "ground_state": {"method": "r²SCAN+rVV10", "program": "dft", "energy_above_hull_meV_per_atom": 3, "magnetic_order": "antiferromagnetic"}, "notes_on_the_results": {"notes": ["In 10²¹ V/m², Vzz comes out as +17.1 (asymmetry 0.05) at Np. That isn't given as a value, since the f shell may be partly filled, and this calculation can't be relied on for which of its orbitals are filled.", "Where the asymmetry is near 1, Vzz's sign and axis say little."]}, "run_times": {"this_property": ["r²SCAN+rVV10 single point with electric field gradients (22 atoms, 90 k-points, spin-polarised): 3.9 min on 16 vCPUs (Intel Xeon)."]}}